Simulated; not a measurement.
{"series": "dissociative adsorption, as the site changes (reaction: SnH₄(g) → SnH₃* + H*; crystal: Ge; face: (001)-2×1; cover of the other sites: none; site's atoms: Ge and Sn)", "what_changes": "the site", "about": "These values are gathered from the members' own records, and the series may have further members that aren't given here. A pair of members is compared in the methods that have both. The methods disagree on it if two put it in opposite orders, each by more than any stated margin, and it's otherwise too close to tell if one is within that margin. Signs are counted likewise. A percentage is null where the mean size is within the margin. Agreement between methods doesn't show that they're right.", "quantities": [{"quantity": "the adsorption energy, in eV", "methods_and_checks": ["Plane-wave PAW DFT on slabs in the DFT code, with no zero-point terms. A learned potential proposed the structures, r²SCAN+rVV10 converged them, and any other method is a single point on those. This sort of step missed our check against measurements. Against 3 measured activation energies of hydrides' and HCl's sticking on Si(001) and Ge(001), with zero-point terms added and the lowest of our mechanisms for each, r²SCAN+rVV10 was off by 0.33 eV on average (98% of their mean size), and too low in each. On the same structures the error was 0.26 eV (77%) in HSE06-D3(BJ), 0.21 eV (62%) in rev-vdW-DF2, 0.19 eV (57%) in RPBE. An apparent activation energy of sticking is only a rough measure of the saddle's energy from the gas. RPBE has no dispersion term, so can put a state that dispersion binds, as it does a large adsorbed molecule, far too high. The methods' agreement is therefore also counted without it."], "members": [{"member": "at neighbouring atoms of two dimers in one row (bare Ge and bare Sn)", "note": "Its own record lists a doubt. Its reaction energy is for the product in which SnH₃ goes to the Sn atom and H to the Ge atom, and its other values are for a path on which SnH₃ goes to the Ge atom and H to the Sn atom.", "r²SCAN+rVV10": -0.52, "HSE06-D3(BJ)": -0.61, "rev-vdW-DF2": -0.4, "RPBE": -0.01}, {"member": "at the two atoms of one dimer (bare Ge and bare Sn)", "note": "Its own record lists a doubt. ", "r²SCAN+rVV10": -0.59, "HSE06-D3(BJ)": -0.68, "rev-vdW-DF2": -0.44, "RPBE": 0.03}], "agreement": {"margin": 0.03, "all methods but RPBE": {"on_each_member's_sign": {"agree": 2, "disagree": 0}, "on_each_pair's_order": {"agree": 1, "disagree": 0}}, "all methods": {"on_each_member's_sign": {"agree": 0, "disagree": 0, "too_close_to_tell": 2}, "on_each_pair's_order": {"agree": 0, "disagree": 1}}, "HSE06-D3(BJ) against r²SCAN+rVV10": {"on_each_member's_sign": {"agree": 2, "disagree": 0}, "on_each_pair's_order": {"agree": 1, "disagree": 0}, "mean_difference": -0.09, "mean_absolute_difference_as_percent_of_the_mean_size": 16.2, "mean_absolute_difference_in_changes_between_members_as_percent_of_their_mean_size": 0.0}, "rev-vdW-DF2 against r²SCAN+rVV10": {"on_each_member's_sign": {"agree": 2, "disagree": 0}, "on_each_pair's_order": {"agree": 1, "disagree": 0}, "mean_difference": 0.135, "mean_absolute_difference_as_percent_of_the_mean_size": 24.3, "mean_absolute_difference_in_changes_between_members_as_percent_of_their_mean_size": 42.9}, "RPBE against r²SCAN+rVV10": {"on_each_member's_sign": {"agree": 0, "disagree": 0, "too_close_to_tell": 2}, "on_each_pair's_order": {"agree": 0, "disagree": 1}, "mean_difference": 0.565, "mean_absolute_difference_as_percent_of_the_mean_size": 101.8, "mean_absolute_difference_in_changes_between_members_as_percent_of_their_mean_size": 157.1}}}, {"quantity": "the reaction energy, in eV", "methods_and_checks": ["Plane-wave PAW DFT on slabs in the DFT code, with no zero-point terms. A learned potential proposed the structures, r²SCAN+rVV10 converged them, and any other method is a single point on those. This sort of step missed our check against measurements. Against 3 measured activation energies of hydrides' and HCl's sticking on Si(001) and Ge(001), with zero-point terms added and the lowest of our mechanisms for each, r²SCAN+rVV10 was off by 0.33 eV on average (98% of their mean size), and too low in each. On the same structures the error was 0.26 eV (77%) in HSE06-D3(BJ), 0.21 eV (62%) in rev-vdW-DF2, 0.19 eV (57%) in RPBE. An apparent activation energy of sticking is only a rough measure of the saddle's energy from the gas. RPBE has no dispersion term, so can put a state that dispersion binds, as it does a large adsorbed molecule, far too high. The methods' agreement is therefore also counted without it."], "members": [{"member": "at neighbouring atoms of two dimers in one row (bare Ge and bare Sn)", "note": "Its own record lists a doubt. Its reaction energy is for the product in which SnH₃ goes to the Sn atom and H to the Ge atom, and its other values are for a path on which SnH₃ goes to the Ge atom and H to the Sn atom.", "r²SCAN+rVV10": -1.44, "HSE06-D3(BJ)": -1.46, "rev-vdW-DF2": -1.17, "RPBE": -0.63}, {"member": "at the two atoms of one dimer (bare Ge and bare Sn)", "note": "Its own record lists a doubt. ", "r²SCAN+rVV10": -1.69, "HSE06-D3(BJ)": -1.79, "rev-vdW-DF2": -1.32, "RPBE": -0.93}], "agreement": {"margin": 0.03, "all methods but RPBE": {"on_each_member's_sign": {"agree": 2, "disagree": 0}, "on_each_pair's_order": {"agree": 1, "disagree": 0}}, "all methods": {"on_each_member's_sign": {"agree": 2, "disagree": 0}, "on_each_pair's_order": {"agree": 1, "disagree": 0}}, "HSE06-D3(BJ) against r²SCAN+rVV10": {"on_each_member's_sign": {"agree": 2, "disagree": 0}, "on_each_pair's_order": {"agree": 1, "disagree": 0}, "mean_difference": -0.06, "mean_absolute_difference_as_percent_of_the_mean_size": 3.8, "mean_absolute_difference_in_changes_between_members_as_percent_of_their_mean_size": 32.0}, "rev-vdW-DF2 against r²SCAN+rVV10": {"on_each_member's_sign": {"agree": 2, "disagree": 0}, "on_each_pair's_order": {"agree": 1, "disagree": 0}, "mean_difference": 0.32, "mean_absolute_difference_as_percent_of_the_mean_size": 20.4, "mean_absolute_difference_in_changes_between_members_as_percent_of_their_mean_size": 40.0}, "RPBE against r²SCAN+rVV10": {"on_each_member's_sign": {"agree": 2, "disagree": 0}, "on_each_pair's_order": {"agree": 1, "disagree": 0}, "mean_difference": 0.785, "mean_absolute_difference_as_percent_of_the_mean_size": 50.2, "mean_absolute_difference_in_changes_between_members_as_percent_of_their_mean_size": 20.0}}}]}